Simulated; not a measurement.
{"formula": "Sr4AsNTe", "space_group": "Cmcm", "property": "relaxed structure and formation energy", "method": {"name": "r²SCAN+rVV10", "program": "dft", "known_error": "On compounds with a large volume per atom in our tests, it missed measured formation enthalpies by 0.06 eV per atom and volumes by 1.7% on average. Its competing phases and elements may have used any of our builds. Put on one zero, their energies agreed within 0.13 meV per atom in nine of ten, but about one magnetic run in fifty ended in another state."}, "notes": ["A learned potential took the relaxation's first steps, and DFT finished it. No distortion of lower symmetry was looked for, except any that an order of spins or orbitals brings, so the crystal may be unstable against one.", "The values with spin–orbit coupling rest on a further run, with no atom moved. All the others leave it out.", "The hull is built from a list of measured and predicted phases of these elements, in the same method. Most of those were relaxed by a learned potential and then loosely by DFT, which in a few left the potential's cell as it was.", "A label such as Sr1 counts that element's sites, in the structure's order.", "Our list of phases has no other structure of this formula, so none was compared.", "Without spin–orbit coupling, a narrow gap in r²SCAN+rVV10 of a compound of Sb, Te, Hg or Tl can be too wide as well as too narrow."], "caution": "Some of these results are doubtful; see the notes after them.", "structure": {"cell": {"a": 7.087, "b": 16.415, "c": 7.089}, "sites": [["Sr", "4c", 0, 0.0802, 0.25], ["Sr", "4c", 0, 0.4059, 0.25], ["Sr", "8d", 0.25, 0.25, 0], ["As", "4c", 0, 0.8861, 0.25], ["N", "4c", 0, 0.2529, 0.25], ["Te", "4c", 0, 0.6067, 0.25]], "relaxed_in": "r²SCAN+rVV10", "before_relaxation": {"source": "a calculated one from the Alexandria database", "space_group": "Cmcm", "cell": {"a": 7.167, "b": 16.557, "c": 7.169}, "sites": [["Sr", "4c", 0, 0.0797, 0.25], ["Sr", "4c", 0, 0.4059, 0.25], ["Sr", "8d", 0.25, 0.25, 0], ["As", "4c", 0, 0.8863, 0.25], ["N", "4c", 0, 0.2535, 0.25], ["Te", "4c", 0, 0.6069, 0.25]]}}, "values": {"formation_energy_eV_per_atom": -1.383, "energy_above_hull_meV_per_atom": 13, "cohesive_energy_eV_per_atom": 3.97, "band_gap_eV": 0.64, "gap_is_direct": false, "least_direct_gap_eV": 0.77, "density_g_per_cm3": 4.57, "volume_Å3_per_atom": 29.45, "magnetic_order": "none", "formation_energy_with_spin_orbit_eV_per_atom": -1.381, "band_gap_with_spin_orbit_eV": 0.63, "least_direct_gap_with_spin_orbit_eV": 0.77, "dimensions_of_bonding": 3, "is_polar": false, "nearest_neighbours_Å": {"Sr–N": 2.51, "Sr–As": 3.19, "Sr–Te": 3.3}, "neighbours": {"Sr1": "1 N at 2.84 Å, 3 As (1 at 3.19 and 2 at 3.59 Å) and 2 Te at 3.57 Å [SrNAs₃Te₂ octahedron, uneven bonds, angles 81 to 99°]", "Sr2": "1 N at 2.51 Å, 3 Te (1 at 3.30 and 2 at 3.55 Å) and 2 As at 3.56 Å [SrNTe₃As₂ octahedron, uneven bonds, angles 85 to 95°]", "Sr3": "2 N at 2.51 Å (180° apart), 2 As at 3.36 Å and 2 Te at 3.44 Å [SrN₂As₂Te₂ octahedron, angles 85 to 95°]", "As": "9 Sr at 3.19 to 3.59 Å", "N": "6 Sr (5 at 2.51 and 1 at 2.84 Å)", "Te": "9 Sr at 3.30 to 3.57 Å"}, "shortest_distances_of_other_pairs_Å": {"Sr–Sr": 3.54}, "lowest_mixture_of_other_formulas": [{"formula": "Sr3AsN", "space_group": "Pnma", "share_of_atoms": 0.714, "formation_energy_eV_per_atom": -1.138, "structure_is_by_analogy": true}, {"formula": "SrTe", "space_group": "Fm-3m", "share_of_atoms": 0.286, "formation_energy_eV_per_atom": -2.04, "structure_is_from": "the Materials Project"}], "energy_above_that_mixture_meV_per_atom": 13}, "notes_on_the_results": {"notes": ["With a gap as narrow as this crystal's, r²SCAN+rVV10 can put the wrong valley lowest, as it does in Ge.", "Through its 3 As, 1 N and 2 Te, Sr1 shares faces with 4 Sr, edges with 8 Sr, and corners with 17 Sr (Sr–N/As/Te–Sr 127 to 180°). Through its 2 As, 1 N and 3 Te, Sr2 shares faces with 4 Sr, edges with 8 Sr, and corners with 17 Sr (Sr–N/As/Te–Sr 124 to 180°). Through its 2 As, 2 N and 2 Te, Sr3 shares faces with 8 Sr, edges with 2 Sr, and corners with 14 Sr (Sr–N/As/Te–Sr 124 to 178°).", "The formation energy is relative to fcc Sr (ferromagnetic in r²SCAN+rVV10, unlike the real metal; the moments lower that metal by about 8 meV per Sr atom), grey As, N₂ molecules and trigonal Te.", "No moments survive from a start with parallel spins.", "The band gap is indirect, from Γ to the zone-boundary point k = (0, 1, 0). The least direct gap lies at the zone-boundary point k = (0, 1, 0). Here k is in the reciprocal axes of the conventional cell."]}, "run_times": {"relaxation_and_ground_state": ["The learned potential PET-MAD, first guess at the structure, which DFT may not use (14 atoms): 14 s on 4 vCPUs (AMD EPYC).", "r²SCAN+rVV10 single point, 2 runs (14 atoms, 36 k-points): 13 s and 26 s (spin-polarised) on 4 vCPUs (AMD EPYC).", "r²SCAN+rVV10 single point (14 atoms, 120 k-points): 10 s on 16 vCPUs (AMD EPYC).", "r²SCAN+rVV10 relaxation (14 atoms, 48 k-points, 4 steps): 14 s on 16 vCPUs (AMD EPYC).", "r²SCAN+rVV10 single point with band energies (14 atoms, 75 k-points, bands at 62 k-points): 12 s on 16 vCPUs (AMD EPYC).", "r²SCAN+rVV10 single point with band energies (14 atoms, 75 k-points, bands at 8 k-points): 19 s on 4 vCPUs (AMD EPYC).", "r²SCAN+rVV10+SOC single point with band energies (14 atoms, 36 k-points, bands at 11 k-points): 18 s on 16 vCPUs (AMD EPYC).", "Together these used 19 vCPU-minutes."]}}